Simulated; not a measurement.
{"series": "Core levels after a step on several surfaces: Ti(NMe₂)₄ binds at X–H and loses NMe₂ as HNMe₂", "what_changes": "the surface", "about": "These values are gathered from the members' own records, and the series may have further members that aren't given here. A pair of members is compared in the methods that have both. The methods disagree on it if two put it in opposite orders, each by more than any stated margin, and it's otherwise too close to tell if one is within that margin. Signs are counted likewise. A percentage is null where the mean size is within the margin. Agreement between methods doesn't show that they're right.", "quantities": [{"quantity": "Ti 2p3/2 binding energy from the clean face's vacuum level, in eV", "methods_and_checks": ["Plane-wave PAW DFT in VASP 6.6.1, as the difference of total energies with and without a core hole, corrected on a surface for the hole's periodic images. Each functional takes the same structure, which r²SCAN+rVV10 in our DFT code relaxed, mostly from a learned potential's proposal. Each element's binding energies are tied to one measured line, so the functionals' agreement on their size shows little, and it's their changes between members that test them. The runs have a frozen core, and on our test molecules r²SCAN's 2p shifts of Al, Si, P and S were on average 6 to 7% larger than all-electron PySCF's, by up to 0.6 eV, and some metals' were off by as large a share or more. A small shift whose initial- and final-state parts nearly cancel can be off by a larger one. A member with unlike atoms of an element gives the sort that its note names. Unless the quantity names an element, that atom can be of another element from one member to the next, as the one that binds comes first. Outside metals each face has its own zero, its vacuum level, so a change of binding energy between faces includes that of their potentials, and spectra wouldn't show it as it stands. Members can differ in their site and coverage, and their own records have the known errors."], "members": [{"member": "4H-SiC(0001), with one OH on each top Si atom", "note": "2p3/2 of Ti in C6H18N3Ti, bonded to 3 N, and to O of the surface; its sort is unchecked against measurements", "r²SCAN": 461.25, "HSE06": 461.3, "PBEsol": 460.94}, {"member": "AlN(10-10), with one OH on each top Al and one H on each top N", "note": "2p3/2 of Ti in C6H18N3Ti, bonded to 3 N, and to O of the surface; its own record has a doubt; its sort is unchecked against measurements", "r²SCAN": 461.07, "HSE06": 461.1, "PBEsol": 460.73}, {"member": "Ge(100)-(2×1), with one H on each dimer atom", "note": "2p3/2 of Ti in C6H18N3Ti, bonded to 3 N, and to Ge of the surface; its own record has a doubt; its sort is unchecked against measurements. Its energy was slow to settle, probably as electrons drifted into a level that the hole pulls down, so every functional's value may include some or all of that transfer.", "HSE06": 460.01, "PBEsol": 459.91}, {"member": "Ge(100)-(2×1), with one OH and one H on each dimer, and every OH on the same side of the row", "note": "2p3/2 of Ti in C6H18N3Ti, bonded to 3 N, and to O of the surface; its own record has a doubt; its sort is unchecked against measurements. Its energy was slow to settle, probably as electrons drifted into a level that the hole pulls down, so every functional's value may include some or all of that transfer.", "HSE06": 460.39, "PBEsol": 460.06}, {"member": "Si(100)-(2×1), with one H on each dimer atom", "note": "2p3/2 of Ti in C6H18N3Ti, bonded to 3 N, and to Si of the surface; its sort is unchecked against measurements", "r²SCAN": 460.28, "HSE06": 460.13, "PBEsol": 460.04}, {"member": "Si₀.₅Ge₀.₅(100), with OH on each dimer's Si and H on its Ge, on alternate sides of the row", "note": "2p3/2 of Ti in C6H18N3Ti, bonded to 3 N, and to O of the surface; its own record has a doubt; its sort is unchecked against measurements. Its energy was slow to settle, probably as electrons drifted into a level that the hole pulls down, so every functional's value may include some or all of that transfer.", "HSE06": 460.14, "PBEsol": 459.82}, {"member": "Si₀.₅Ge₀.₅(100)-(2×1), with one H on each dimer atom", "note": "2p3/2 of Ti in C6H18N3Ti, bonded to 3 N, and to Si of the surface; its sort is unchecked against measurements", "r²SCAN": 460.21, "HSE06": 460.07, "PBEsol": 459.96}, {"member": "amorphous InGaZnO₄ with 6.9 OH per nm²", "note": "2p3/2 of Ti in C6H18N3Ti, bonded to 3 N, and to 2 O of the surface; its own record has a doubt; its sort is unchecked against measurements", "r²SCAN": 461.04, "HSE06": 461.13, "PBEsol": 460.7}, {"member": "amorphous Ta₂O₅ with 4.7 OH per nm²", "note": "2p3/2 of Ti in C6H18N3Ti, bonded to 3 N, and to 3 O of the surface; its sort is unchecked against measurements", "r²SCAN": 461.07, "HSE06": 461.13, "PBEsol": 460.73}, {"member": "hydroxylated anatase TiO₂(001), with 4.7 terminal OH per nm²", "note": "2p3/2 of Ti in C6H18N3Ti, bonded to 3 N, and to O of the surface; its sort is unchecked against measurements", "r²SCAN": 461.01, "HSE06": 460.99, "PBEsol": 460.72}, {"member": "hydroxylated bixbyite In₂O₃(111), with 3.4 bridging OH per nm²", "note": "2p3/2 of Ti in C6H18N3Ti, bonded to 3 N, and to O of the surface; its own record has a doubt; its sort is unchecked against measurements", "r²SCAN": 460.46, "HSE06": 460.46, "PBEsol": 460.2}, {"member": "hydroxylated bixbyite Y₂O₃(111), with 3.1 bridging OH per nm²", "note": "2p3/2 of Ti in C6H18N3Ti, bonded to 3 N, and to O of the surface; its own record has a doubt; its sort is unchecked against measurements. Its energy was slow to settle, probably as electrons drifted into a level that the hole pulls down, so every functional's value may include some or all of that transfer.", "HSE06": 460.26, "PBEsol": 459.97}, {"member": "hydroxylated hexagonal La₂O₃(0001), with 10.0 OH per nm²", "note": "2p3/2 of Ti in C6H18N3Ti, bonded to 3 N, and to 2 O of the surface; its own record has a doubt; its sort is unchecked against measurements. Its energy was slow to settle, as La₂O₃'s is without a hole too.", "r²SCAN": 459.69, "HSE06": 459.74, "PBEsol": 459.38}, {"member": "hydroxylated monoclinic ZrO₂(-111), with 4.5 bridging OH per nm²", "note": "2p3/2 of Ti in C6H18N3Ti, bonded to 3 N, and to 2 O of the surface; its sort is unchecked against measurements", "r²SCAN": 460.8, "HSE06": 460.8, "PBEsol": 460.55}, {"member": "hydroxylated β-Ga₂O₃(010), with 5.8 terminal OH and 5.8 bridging OH per nm²", "note": "2p3/2 of Ti in C6H18N3Ti, bonded to 3 N, and to 3 O of the surface; its own record has a doubt; its sort is unchecked against measurements", "r²SCAN": 461.62, "HSE06": 461.69, "PBEsol": 461.25}, {"member": "β-Si₃N₄(0001) with 6.0 NH₂ and 6.0 NH per nm²", "note": "2p3/2 of Ti in C6H18N3Ti, bonded to 3 N, and to N of the surface; its own record has a doubt; its sort is unchecked against measurements. Its energy was slow to settle, probably as electrons drifted into a level that the hole pulls down, so every functional's value may include some or all of that transfer.", "HSE06": 460.01, "PBEsol": 459.69}]}, {"quantity": "N 1s binding energy from the clean face's vacuum level, in eV", "methods_and_checks": ["Plane-wave PAW DFT in VASP 6.6.1, as the difference of total energies with and without a core hole, corrected on a surface for the hole's periodic images. Each functional takes the same structure, which r²SCAN+rVV10 in our DFT code relaxed, mostly from a learned potential's proposal. Each element's binding energies are tied to one measured line, so the functionals' agreement on their size shows little, and it's their changes between members that test them. The runs have a frozen core, and on our test molecules r²SCAN's 2p shifts of Al, Si, P and S were on average 6 to 7% larger than all-electron PySCF's, by up to 0.6 eV, and some metals' were off by as large a share or more. A small shift whose initial- and final-state parts nearly cancel can be off by a larger one. A member with unlike atoms of an element gives the sort that its note names. Unless the quantity names an element, that atom can be of another element from one member to the next, as the one that binds comes first. Outside metals each face has its own zero, its vacuum level, so a change of binding energy between faces includes that of their potentials, and spectra wouldn't show it as it stands. Members can differ in their site and coverage, and their own records have the known errors."], "members": [{"member": "4H-SiC(0001), with one OH on each top Si atom", "note": "1s of N in C6H18N3Ti, bonded to 2 C and Ti; its sort is unchecked against measurements", "r²SCAN": 402.8, "HSE06": 402.86, "PBEsol": 402.95}, {"member": "AlN(10-10), with one OH on each top Al and one H on each top N", "note": "1s of N in C6H18N3Ti, bonded to 2 C and Ti; its own record has a doubt; its sort is unchecked against measurements", "r²SCAN": 402.84, "HSE06": 402.91, "PBEsol": 402.94}, {"member": "Ge(100)-(2×1), with one H on each dimer atom", "note": "1s of N in C6H18N3Ti, bonded to 2 C and Ti; its sort is unchecked against measurements", "r²SCAN": 402.9, "HSE06": 402.92, "PBEsol": 403.04}, {"member": "Ge(100)-(2×1), with one OH and one H on each dimer, and every OH on the same side of the row", "note": "1s of N in C6H18N3Ti, bonded to 2 C and Ti; its sort is unchecked against measurements", "r²SCAN": 402.46, "HSE06": 402.52, "PBEsol": 402.61}, {"member": "Si(100)-(2×1), with one H on each dimer atom", "note": "1s of N in C6H18N3Ti, bonded to 2 C and Ti; its sort is unchecked against measurements", "r²SCAN": 402.96, "HSE06": 402.97, "PBEsol": 403.13}, {"member": "Si₀.₅Ge₀.₅(100), with OH on each dimer's Si and H on its Ge, on alternate sides of the row", "note": "1s of N in C6H18N3Ti, bonded to 2 C and Ti; its sort is unchecked against measurements", "r²SCAN": 402.35, "HSE06": 402.42, "PBEsol": 402.5}, {"member": "Si₀.₅Ge₀.₅(100)-(2×1), with one H on each dimer atom", "note": "1s of N in C6H18N3Ti, bonded to 2 C and Ti; its sort is unchecked against measurements", "r²SCAN": 402.88, "HSE06": 402.91, "PBEsol": 403.04}, {"member": "amorphous InGaZnO₄ with 6.9 OH per nm²", "note": "1s of N in C6H18N3Ti, bonded to 2 C and Ti, and to Ga of the surface; its own record has a doubt; its sort is unchecked against measurements", "r²SCAN": 403.36, "HSE06": 403.51, "PBEsol": 403.48}, {"member": "amorphous Ta₂O₅ with 4.7 OH per nm²", "note": "1s of N in C6H18N3Ti, bonded to 2 C and Ti; its sort is unchecked against measurements", "r²SCAN": 402.3, "HSE06": 402.33, "PBEsol": 402.47}, {"member": "hydroxylated anatase TiO₂(001), with 4.7 terminal OH per nm²", "note": "1s of N in C6H18N3Ti, bonded to 2 C and Ti; its sort is unchecked against measurements", "r²SCAN": 403.08, "HSE06": 403.12, "PBEsol": 403.23}, {"member": "hydroxylated bixbyite In₂O₃(111), with 3.4 bridging OH per nm²", "note": "1s of N in C6H18N3Ti, bonded to 2 C and Ti, and to In of the surface; its own record has a doubt; its sort is unchecked against measurements", "r²SCAN": 402.36, "HSE06": 402.42, "PBEsol": 402.53}, {"member": "hydroxylated bixbyite Y₂O₃(111), with 3.1 bridging OH per nm²", "note": "1s of N in C6H18N3Ti, bonded to 2 C and Ti, and to Y of the surface; its own record has a doubt; its sort is unchecked against measurements", "r²SCAN": 402.26, "HSE06": 402.31, "PBEsol": 402.39}, {"member": "hydroxylated hexagonal La₂O₃(0001), with 10.0 OH per nm²", "note": "1s of N in C6H18N3Ti, bonded to 2 C and Ti; its own record has a doubt; its sort is unchecked against measurements. Its energy was slow to settle, as La₂O₃'s is without a hole too.", "r²SCAN": 401.26, "HSE06": 401.31, "PBEsol": 401.4}, {"member": "hydroxylated monoclinic ZrO₂(-111), with 4.5 bridging OH per nm²", "note": "1s of N in C6H18N3Ti, bonded to 2 C and Ti, and to Zr of the surface; its sort is unchecked against measurements", "r²SCAN": 402.55, "HSE06": 402.64, "PBEsol": 402.73}, {"member": "hydroxylated β-Ga₂O₃(010), with 5.8 terminal OH and 5.8 bridging OH per nm²", "note": "1s of N in C6H18N3Ti, bonded to 2 C and Ti, and to Ga of the surface; its own record has a doubt; its sort is unchecked against measurements", "r²SCAN": 402.81, "HSE06": 402.91, "PBEsol": 402.93}, {"member": "β-Si₃N₄(0001) with 6.0 NH₂ and 6.0 NH per nm²", "note": "1s of N in C6H18N3Ti, bonded to 2 C and Ti; its sort is unchecked against measurements", "r²SCAN": 402.05, "HSE06": 402.11, "PBEsol": 402.2}], "agreement": {"margin": 0.1, "all methods": {"on_each_member's_sign": {"agree": 16, "disagree": 0}, "on_each_pair's_order": {"agree": 96, "disagree": 0, "too_close_to_tell": 24}}, "HSE06 against r²SCAN": {"on_each_member's_sign": {"agree": 16, "disagree": 0}, "on_each_pair's_order": {"agree": 97, "disagree": 0, "too_close_to_tell": 23}, "mean_difference": 0.0594, "mean_absolute_difference_as_percent_of_the_mean_size": 0.0, "mean_absolute_difference_in_changes_between_members_as_percent_of_their_mean_size": 6.8}, "PBEsol against r²SCAN": {"on_each_member's_sign": {"agree": 16, "disagree": 0}, "on_each_pair's_order": {"agree": 99, "disagree": 0, "too_close_to_tell": 21}, "mean_difference": 0.147, "mean_absolute_difference_as_percent_of_the_mean_size": 0.0, "mean_absolute_difference_in_changes_between_members_as_percent_of_their_mean_size": 4.5}}}, {"quantity": "C 1s binding energy from the clean face's vacuum level, in eV", "methods_and_checks": ["Plane-wave PAW DFT in VASP 6.6.1, as the difference of total energies with and without a core hole, corrected on a surface for the hole's periodic images. Each functional takes the same structure, which r²SCAN+rVV10 in our DFT code relaxed, mostly from a learned potential's proposal. Each element's binding energies are tied to one measured line, so the functionals' agreement on their size shows little, and it's their changes between members that test them. The runs have a frozen core, and on our test molecules r²SCAN's 2p shifts of Al, Si, P and S were on average 6 to 7% larger than all-electron PySCF's, by up to 0.6 eV, and some metals' were off by as large a share or more. A small shift whose initial- and final-state parts nearly cancel can be off by a larger one. A member with unlike atoms of an element gives the sort that its note names. Unless the quantity names an element, that atom can be of another element from one member to the next, as the one that binds comes first. Outside metals each face has its own zero, its vacuum level, so a change of binding energy between faces includes that of their potentials, and spectra wouldn't show it as it stands. Members can differ in their site and coverage, and their own records have the known errors."], "members": [{"member": "4H-SiC(0001), with one OH on each top Si atom", "note": "1s of C in C6H18N3Ti, bonded to 3 H and N; its sort is unchecked against measurements", "r²SCAN": 290.45, "HSE06": 290.49, "PBEsol": 290.42}, {"member": "AlN(10-10), with one OH on each top Al and one H on each top N", "note": "1s of C in C6H18N3Ti, bonded to 3 H and N; its own record has a doubt; its sort is unchecked against measurements", "r²SCAN": 290.66, "HSE06": 290.7, "PBEsol": 290.57}, {"member": "Ge(100)-(2×1), with one H on each dimer atom", "note": "1s of C in C6H18N3Ti, bonded to 3 H and N; its sort is unchecked against measurements", "r²SCAN": 290.88, "HSE06": 290.87, "PBEsol": 290.83}, {"member": "Ge(100)-(2×1), with one OH and one H on each dimer, and every OH on the same side of the row", "note": "1s of C in C6H18N3Ti, bonded to 3 H and N; its sort is unchecked against measurements", "r²SCAN": 289.87, "HSE06": 289.91, "PBEsol": 289.8}, {"member": "Si(100)-(2×1), with one H on each dimer atom", "note": "1s of C in C6H18N3Ti, bonded to 3 H and N; its sort is unchecked against measurements", "r²SCAN": 290.93, "HSE06": 290.93, "PBEsol": 290.89}, {"member": "Si₀.₅Ge₀.₅(100), with OH on each dimer's Si and H on its Ge, on alternate sides of the row", "note": "1s of C in C6H18N3Ti, bonded to 3 H and N; its sort is unchecked against measurements", "r²SCAN": 290.11, "HSE06": 290.13, "PBEsol": 290.06}, {"member": "Si₀.₅Ge₀.₅(100)-(2×1), with one H on each dimer atom", "note": "1s of C in C6H18N3Ti, bonded to 3 H and N; its sort is unchecked against measurements", "r²SCAN": 290.28, "HSE06": 290.29, "PBEsol": 290.21}, {"member": "amorphous InGaZnO₄ with 6.9 OH per nm²", "note": "1s of C in C6H18N3Ti, bonded to 3 H and N; its own record has a doubt; its sort is unchecked against measurements", "r²SCAN": 290.22, "HSE06": 290.28, "PBEsol": 290.16}, {"member": "amorphous Ta₂O₅ with 4.7 OH per nm²", "note": "1s of C in C6H18N3Ti, bonded to 3 H and N; its sort is unchecked against measurements", "r²SCAN": 290.03, "HSE06": 290.05, "PBEsol": 290.0}, {"member": "hydroxylated anatase TiO₂(001), with 4.7 terminal OH per nm²", "note": "1s of C in C6H18N3Ti, bonded to 3 H and N; its sort is unchecked against measurements", "r²SCAN": 290.63, "HSE06": 290.66, "PBEsol": 290.6}, {"member": "hydroxylated bixbyite In₂O₃(111), with 3.4 bridging OH per nm²", "note": "1s of C in C6H18N3Ti, bonded to 3 H and N; its own record has a doubt; its sort is unchecked against measurements", "r²SCAN": 289.8, "HSE06": 289.83, "PBEsol": 289.75}, {"member": "hydroxylated bixbyite Y₂O₃(111), with 3.1 bridging OH per nm²", "note": "1s of C in C6H18N3Ti, bonded to 3 H and N; its own record has a doubt; its sort is unchecked against measurements", "r²SCAN": 289.82, "HSE06": 289.85, "PBEsol": 289.74}, {"member": "hydroxylated hexagonal La₂O₃(0001), with 10.0 OH per nm²", "note": "1s of C in C6H18N3Ti, bonded to 3 H and N; its own record has a doubt; its sort is unchecked against measurements. Its energy was slow to settle, as La₂O₃'s is without a hole too.", "r²SCAN": 289.3, "HSE06": 289.33, "PBEsol": 289.22}, {"member": "hydroxylated monoclinic ZrO₂(-111), with 4.5 bridging OH per nm²", "note": "1s of C in C6H18N3Ti, bonded to 3 H and N; its sort is unchecked against measurements", "r²SCAN": 289.99, "HSE06": 290.01, "PBEsol": 289.95}, {"member": "hydroxylated β-Ga₂O₃(010), with 5.8 terminal OH and 5.8 bridging OH per nm²", "note": "1s of C in C6H18N3Ti, bonded to 3 H and N; its own record has a doubt; its sort is unchecked against measurements", "r²SCAN": 290.52, "HSE06": 290.56, "PBEsol": 290.46}, {"member": "β-Si₃N₄(0001) with 6.0 NH₂ and 6.0 NH per nm²", "note": "1s of C in C6H18N3Ti, bonded to 3 H and N; its sort is unchecked against measurements", "r²SCAN": 289.93, "HSE06": 289.95, "PBEsol": 289.89}], "agreement": {"margin": 0.1, "all methods": {"on_each_member's_sign": {"agree": 16, "disagree": 0}, "on_each_pair's_order": {"agree": 104, "disagree": 0, "too_close_to_tell": 16}}, "HSE06 against r²SCAN": {"on_each_member's_sign": {"agree": 16, "disagree": 0}, "on_each_pair's_order": {"agree": 105, "disagree": 0, "too_close_to_tell": 15}, "mean_difference": 0.0263, "mean_absolute_difference_as_percent_of_the_mean_size": 0.0, "mean_absolute_difference_in_changes_between_members_as_percent_of_their_mean_size": 3.7}, "PBEsol against r²SCAN": {"on_each_member's_sign": {"agree": 16, "disagree": 0}, "on_each_pair's_order": {"agree": 107, "disagree": 0, "too_close_to_tell": 13}, "mean_difference": -0.0544, "mean_absolute_difference_as_percent_of_the_mean_size": 0.0, "mean_absolute_difference_in_changes_between_members_as_percent_of_their_mean_size": 4.4}}}, {"quantity": "shift from the substrate's own line, of a surface atom that the species has changed, in eV", "methods_and_checks": ["Plane-wave PAW DFT in VASP 6.6.1, as the difference of total energies with and without a core hole, corrected on a surface for the hole's periodic images. Each functional takes the same structure, which r²SCAN+rVV10 in our DFT code relaxed, mostly from a learned potential's proposal. Each element's binding energies are tied to one measured line, so the functionals' agreement on their size shows little, and it's their changes between members that test them. The runs have a frozen core, and on our test molecules r²SCAN's 2p shifts of Al, Si, P and S were on average 6 to 7% larger than all-electron PySCF's, by up to 0.6 eV, and some metals' were off by as large a share or more. A small shift whose initial- and final-state parts nearly cancel can be off by a larger one. A member with unlike atoms of an element gives the sort that its note names. Unless the quantity names an element, that atom can be of another element from one member to the next, as the one that binds comes first. Outside metals each face has its own zero, its vacuum level, so a change of binding energy between faces includes that of their potentials, and spectra wouldn't show it as it stands. Members can differ in their site and coverage, and their own records have the known errors."], "members": [{"member": "Ge(100)-(2×1), with one H on each dimer atom", "note": "3d5/2 of surface Ge bonded to 3 Ge, and to Ti of the species; its sort is unchecked against measurements", "r²SCAN": -0.39, "HSE06": -0.35, "PBEsol": -0.36}, {"member": "Si(100)-(2×1), with one H on each dimer atom", "note": "2p3/2 of surface Si bonded to 3 Si, and to Ti of the species; its sort is unchecked against measurements", "r²SCAN": -0.36, "HSE06": -0.32, "PBEsol": -0.32}, {"member": "Si₀.₅Ge₀.₅(100)-(2×1), with one H on each dimer atom", "note": "2p3/2 of surface Si bonded to Si and 2 Ge, and to Ti of the species; its sort is unchecked against measurements", "r²SCAN": -0.41, "HSE06": -0.36, "PBEsol": -0.36}, {"member": "amorphous InGaZnO₄ with 6.9 OH per nm²", "note": "1s of surface O bonded to Ga and In, and to Ti of the species; its own record has a doubt; its sort is unchecked against measurements", "r²SCAN": 0.32, "HSE06": 0.35, "PBEsol": 0.3}, {"member": "amorphous Ta₂O₅ with 4.7 OH per nm²", "note": "1s of surface O bonded to 2 Ta, and to Ti of the species; the mean of 1 at -0.19 and 1 at 0.14 in r²SCAN; its sort is unchecked against measurements", "r²SCAN": -0.02, "HSE06": -0.05, "PBEsol": -0.08}, {"member": "hydroxylated anatase TiO₂(001), with 4.7 terminal OH per nm²", "note": "1s of surface O bonded to Ti, and to Ti of the species; its sort is unchecked against measurements", "r²SCAN": -0.05, "HSE06": -0.11, "PBEsol": -0.01}, {"member": "hydroxylated bixbyite In₂O₃(111), with 3.4 bridging OH per nm²", "note": "3d5/2 of surface In bonded to 5 O, and to N of the species; its own record has a doubt; its sort is unchecked against measurements", "r²SCAN": -0.12, "HSE06": -0.12, "PBEsol": -0.12}, {"member": "hydroxylated bixbyite Y₂O₃(111), with 3.1 bridging OH per nm²", "note": "3d5/2 of surface Y bonded to 5 O, and to N of the species; its own record has a doubt; its sort is unchecked against measurements", "r²SCAN": 0.13, "HSE06": 0.14, "PBEsol": 0.1}, {"member": "hydroxylated hexagonal La₂O₃(0001), with 10.0 OH per nm²", "note": "1s of surface O bonded to 2 La, and to Ti of the species; its own record has a doubt; its sort is unchecked against measurements. Its energy was slow to settle, as La₂O₃'s is without a hole too.", "r²SCAN": 0.8, "HSE06": 0.83, "PBEsol": 0.69}, {"member": "hydroxylated monoclinic ZrO₂(-111), with 4.5 bridging OH per nm²", "note": "3d5/2 of surface Zr bonded to 6 O, and to N of the species; its sort is unchecked against measurements", "r²SCAN": -0.11, "HSE06": -0.1, "PBEsol": -0.11}, {"member": "hydroxylated β-Ga₂O₃(010), with 5.8 terminal OH and 5.8 bridging OH per nm²", "note": "1s of surface O bonded to 2 Ga, and to Ti of the species; its own record has a doubt; its sort is unchecked against measurements", "r²SCAN": -0.71, "HSE06": -0.71, "PBEsol": -0.69}, {"member": "β-Si₃N₄(0001) with 6.0 NH₂ and 6.0 NH per nm²", "note": "1s of surface N bonded to H and Si, and to Ti of the species; its sort is unchecked against measurements", "r²SCAN": 0.13, "HSE06": 0.14, "PBEsol": 0.09}], "agreement": {"margin": 0.1, "all methods": {"on_each_member's_sign": {"agree": 7, "disagree": 0, "too_close_to_tell": 5}, "on_each_pair's_order": {"agree": 55, "disagree": 0, "too_close_to_tell": 11}}, "HSE06 against r²SCAN": {"on_each_member's_sign": {"agree": 9, "disagree": 0, "too_close_to_tell": 3}, "on_each_pair's_order": {"agree": 56, "disagree": 0, "too_close_to_tell": 10}, "mean_difference": 0.0108, "mean_absolute_difference_as_percent_of_the_mean_size": 8.7, "mean_absolute_difference_in_changes_between_members_as_percent_of_their_mean_size": 7.9}, "PBEsol against r²SCAN": {"on_each_member's_sign": {"agree": 8, "disagree": 0, "too_close_to_tell": 4}, "on_each_pair's_order": {"agree": 55, "disagree": 0, "too_close_to_tell": 11}, "mean_difference": -0.00667, "mean_absolute_difference_as_percent_of_the_mean_size": 12.4, "mean_absolute_difference_in_changes_between_members_as_percent_of_their_mean_size": 12.3}}}]}